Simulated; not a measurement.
{"formula": "Li6Mg3Tl", "space_group": "P2_1/m", "property": "plasma frequency and Fermi velocity", "method": {"name": "r²SCAN", "program": "The DFT code and BoltzTraP2 26.3.1", "known_error": "In our tests on 28 metals, its plasma frequencies missed the measured ones by 13% in the median and were mostly too high, most of all in the magnets Fe and FeSn, at 1.7 and 2.6 times the measured."}, "notes": ["The sums over the Fermi surface are at 300 K, without spin–orbit coupling. The plasma frequency is Drude's, unscreened. All electrons are taken to have one mean free path λ, which isn't calculated. Correlations that make electrons heavier are left out."], "caution": "Some of these results are doubtful; see the notes after them.", "structure": {"cell": {"a": 8.312, "b": 4.81, "c": 10.286, "beta": 106.01}, "sites": [["Li", "2e", 0.0435, 0.25, 0.4005], ["Li", "2e", 0.1439, 0.25, 0.7002], ["Li", "2e", 0.2282, 0.25, 0.9953], ["Li", "2e", 0.4435, 0.25, 0.6071], ["Li", "2e", 0.6565, 0.25, 0.204], ["Li", "2e", 0.8629, 0.25, 0.8191], ["Mg", "2e", 0.3469, 0.25, 0.2986], ["Mg", "2e", 0.5537, 0.25, 0.9072], ["Mg", "2e", 0.7399, 0.25, 0.5099], ["Tl", "2e", 0.9475, 0.25, 0.1149]], "relaxed_in": "r²SCAN", "starting_structure": "a calculated one from the Alexandria database"}, "values": {"plasma_frequency_eV": 5.18, "rms_fermi_velocity_1e5_m_per_s": 7.59, "resistivity_times_mean_free_path_1e-16_ohm_m2": 14.7, "lowest_plasma_frequency_eV": 4.59, "highest_plasma_frequency_eV": 5.89, "resistivity_times_mean_free_path_along_best_axis_1e-16_ohm_m2": 11.5, "resistivity_times_mean_free_path_along_worst_axis_1e-16_ohm_m2": 18.8}, "ground_state": {"method": "r²SCAN", "program": "dft", "energy_above_hull_meV_per_atom": 27, "magnetic_order": "none"}, "notes_on_the_results": {"notes": ["The plasma frequency is 5.89 eV along b, 4.98 at 18° from the normal to the bc plane and 4.59 at 18° from c, with a root mean square of 5.18. On their own k-mesh, these sums have 0.35 states per eV and atom at the Fermi level.", "The resistivity times λ is 11.5 × 10⁻¹⁶ Ω m² along b, 15.7 at 18° from the normal to the bc plane and 18.8 at 18° from c, with a harmonic mean of 14.7.", "A check of the slopes at some points suggests that the interpolation makes the plasma frequency about 5% too low."]}, "run_times": {"this_property": ["r²SCAN single point with band energies, 15 runs (20 atoms, 120 k-points): from 8 s (bands at 155 k-points) to 88 s (bands at 1,470 k-points) on 16 vCPUs, summing to 8.4 min.", "BoltzTraP2, band interpolation and Boltzmann transport, 5 runs (20 atoms, 9 bands): from 3 s (63 irreducible k-points) to 43 s (2,940 irreducible k-points) on 4 vCPUs (AMD EPYC), summing to 65 s.", "BoltzTraP2, band interpolation and Boltzmann transport (20 atoms, 9 bands, 8,093 irreducible k-points): 2.6 min on 32 vCPUs (Intel Xeon).", "Together these used 3.7 vCPU-hours."]}}